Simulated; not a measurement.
{"formula": "Rb2Tl2Cl5", "space_group": "Ima2", "property": "plasma frequency and Fermi velocity", "method": {"name": "r²SCAN+rVV10", "program": "The DFT code and BoltzTraP2 26.3.1", "known_error": "In our tests on 28 metals, its plasma frequencies missed the measured ones by 13% in the median and were mostly too high, most of all in the magnets Fe and FeSn, at 1.7 and 2.6 times the measured."}, "notes": ["BoltzTraP2 interpolated the bands from 8410 irreducible k-points. The sums over the Fermi surface are at 300 K, without spin–orbit coupling. The plasma frequency is Drude's, unscreened. All electrons are taken to have one mean free path λ, which isn't calculated. Correlations that make electrons heavier are left out."], "structure": {"cell": {"a": 22.381, "b": 8.059, "c": 7.065}, "sites": [["Rb", "8c", 0.1075, 0.0279, 0], ["Tl", "4a", 0, 0, 0.4998], ["Tl", "4b", 0.25, 0.5607, 0.0235], ["Cl", "4b", 0.25, 0.5708, 0.4628], ["Cl", "8c", 0.0163, 0.7499, 0.25], ["Cl", "8c", 0.1229, 0.0681, 0.499]], "relaxed_in": "r²SCAN+rVV10", "starting_structure": "a calculated one from the Alexandria database"}, "values": {"plasma_frequency_eV": 1.87, "rms_fermi_velocity_1e5_m_per_s": 6.53, "resistivity_times_mean_free_path_1e-16_ohm_m2": 92.9, "lowest_plasma_frequency_eV": 0.56, "highest_plasma_frequency_eV": 2.39, "resistivity_times_mean_free_path_along_best_axis_1e-16_ohm_m2": 59.6, "resistivity_times_mean_free_path_along_worst_axis_1e-16_ohm_m2": null}, "ground_state": {"method": "r²SCAN+rVV10", "program": "dft", "energy_above_hull_meV_per_atom": 98, "magnetic_order": "none"}, "notes_on_the_results": {"notes": ["The plasma frequency is 2.39 eV along b, 2.12 along c and 0.56 along a, with a root mean square of 1.87. On their own k-mesh, these sums have 0.11 states per eV and atom at the Fermi level.", "The resistivity times λ is 59.6 × 10⁻¹⁶ Ω m² along b, 68.9 along c and 1000 along a, with a harmonic mean of 92.9. A product of over 999 isn't given as a value, since it is only rough, and the k-mesh's noise can make it far too low."]}, "run_times": {"this_property": ["r²SCAN+rVV10 single point with band energies, 21 runs (18 atoms, 72 k-points): from 27 s (bands at 31 k-points) to 5.1 min (bands at 1,201 k-points) on 16 vCPUs (Intel Xeon), summing to 68 min.", "BoltzTraP2, band interpolation and Boltzmann transport, 6 runs (18 atoms, 2 bands): from 2 s (31 irreducible k-points) to 69 s (3,017 irreducible k-points) on 4 vCPUs (AMD EPYC), summing to 88 s.", "BoltzTraP2, band interpolation and Boltzmann transport (18 atoms, 2 bands, 8,410 irreducible k-points): 3.4 min on 32 vCPUs (Intel Xeon).", "Together these used 20 vCPU-hours."]}}